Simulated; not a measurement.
{"material": "Hf0.5Zr0.5O2 with Gd on 12.5% of the cation sites and compensating vacancies on 3.12% of the O sites, as a (111) film at 0% biaxial strain", "series": ["Hf0.5Zr0.5O2 with 2n Gd on cation sites and n anion vacancies, in a cell of 32 formula units, as a (111) film at 0% strain: the number n changes", "Hf0.5Zr0.5O2 with 4 X on cation sites and 2 anion vacancies, in a cell of 32 formula units, as a (111) film at 0% strain: the element X changes", "Fluorite oxides with 4 Gd on cation sites and 2 anion vacancies, in a cell of 32 formula units, as a (111) film at 0% strain: the host changes", "Hf0.5Zr0.5O2 with 4 Gd on cation sites and 2 anion vacancies, in a cell of 32 formula units, as a (111) film: the strain changes"], "method": "Plane-wave PAW DFT in our DFT code, with static nuclei, in a neutral periodic cell of 32 formula units, Hf14Zr14Gd4O62. Structures were searched with the learned potential PET-MAD, which also proposed the steps, and relaxed on r²SCAN+rVV10's forces at the k-point (¼, ¼, ¼). Values in r²SCAN, PBEsol and LDA are each relaxed again in that functional, on its own lattice, and HSE06's are single points on the r²SCAN+rVV10 structures. Energies, gaps and charges are taken on four k-points that include Γ, after a search for lower electronic states, which also tries spin in the main method, and in the others if the gap is narrow. A gap is between the last filled and the first empty level there, a defect's included. The smooth cutoff is centred at 570 eV, or 510 eV in HSE06. The film is a bulk cell with no surfaces, whose plane is held at this strain from the same composition's stress-free polar phase (positive is tensile). It can stretch and shear out of that plane. The polar phase's long axis is a, its polar and spacer layers alternate along b, and its polar axis is c. Space groups are those of the pure oxides. The starting state was tested for a plateau by relaxing its atoms further, towards 0.001 eV/Å, and then its cell if they moved, and any fall of over 0.5 meV per formula unit was kept. The reversed states and any minimum on a route weren't tested so. The cations are in one fixed quasi-random arrangement. The 4f shell of Gd is held in the core. Coordinations are Hoppe's effective ones, with their weighted bond lengths. The dopants' and vacancies' sites aren't searched again in the reversed state, so it can differ in energy. Uniform reversal is a climbing elastic band on which the rows of anions along c are held in step, as is the ions' net shift along a and b. The atoms are otherwise free. A barrier is its top over the starting state. That top wasn't tested for a second unstable direction, so a lower way may lie beside it. The polarisation is half the charge that a reversal moves along c, by Berry phases. Those phases, and the images' and the reversed state's energies, are at (¼, ¼, ¼). The steepest slope is the field along c at which the band's own path would run downhill throughout. Nothing is relaxed in a field, so it only estimates the intrinsic coercive field. Real films switch by nuclei and moving walls, at lower fields. The free path holds no atoms, and its barrier depends on the cell's size. It was searched with PET-MAD, on which its way between the saddles rests. The other methods have only the saddle that is highest in the main one.", "known_errors": ["The checks against measurements give mean differences, for r²SCAN+rVV10 unless another method is named. Our marks were set beforehand. A value's is in brackets, and changes between compositions or stresses have to be within 50% of their size, with 80% going the right way.", "The polarisation by the tetragonal route, against spontaneous ones inferred from Y-doped HfO2 films: 12% off on 3 values (mark 20%). This met our marks.", "That polarisation, against √3 times the remanent one of (111) HfO2 films with Ce, Y or Zr: 2.1 times as large on 5 values (mark 20%); the changes are 46% off; 2 of 2 go the right way. This missed our marks. A remanent value counts only the part of a film that is polar and switches.", "The steepest slope of a uniform reversal's energy against its polarisation, on the route where it's least, against the coercive fields along c of (111) HfO2 films with Ce, Y or Zr: 7.7 times as large on 5 values (mark 50%). This missed our marks. Films switch by nuclei and moving walls.", "Barriers have no measured values. Other dopants weren't checked, nor the effects of vacancies or strain.", "VASP's r²SCAN+rVV10 differs by 4% on 22 barriers (of 74 meV per formula unit on average).", "In undoped crystals, on 24 barriers (of 106 meV per formula unit on average), the differences from the RPA are 5% for r²SCAN+rVV10, 7% for r²SCAN, 5% for PBEsol, 9% for LDA and 12% for HSE06.", "The free path is searched twice, the second time harder, and the lower sound one is kept. ", "Our DFT code warns that the Berry phases' mesh is coarse, but 2×2×4 k-points changed 15 polarisations by 0.3% at most.", "Another quasi-random arrangement of the dopants changed 48 uniform barriers by 11% on average, and 37 meV per formula unit at most."], "starting_state": {"r²SCAN+rVV10": {"a_b_c_A": [5.261, 5.095, 5.145], "angles_deg": [89.8, 90.0, 90.0], "volume_per_cation_site_A3": 34.48, "by_element": {"Gd": {"coordination": 6.8, "bond_A": 2.321, "bader_charge_e": 2.21}, "Hf": {"coordination": 6.5, "bond_A": 2.123, "bader_charge_e": 2.72}, "Zr": {"coordination": 6.6, "bond_A": 2.145, "bader_charge_e": 2.68}, "O": {"coordination": 3.3, "bond_A": 2.147, "bader_charge_e": -1.36}}, "mean_anion_shifts_from_fluorite_A": {"tetragonal_along_a": 0.307, "polar_along_c": 0.237, "antipolar_along_c": 0.23}, "mean_stress_in_the_plane_GPa": 0.6}, "gap_eV": {"r²SCAN+rVV10": 4.14, "HSE06": 5.27}}, "uniform_reversal": {"by the tetragonal structure": {"motion": "The threefold oxygens go back through their fluorite sites, and the same layers end polar.", "no_band_to_a_reversed_state": "In r²SCAN+rVV10 the reversed state relaxed to a structure nearer to the tetragonal phase. It ended 0.28 Å rms from the pure tetragonal phase, with 1 atom over 0.7 Å from its sites, and 18% of the way to the antipolar phase.", "r²SCAN+rVV10": {"tetragonal_minimum": "a distorted one, in which only 52% of the Hf and Zr that could have eight bonds keep them", "anions'_mean_travel_against_the_cations_A": 0.178, "effective_charge_of_an_anion_over_that_travel_e": -1.95, "images": {"charge_switched_uC_per_cm2": [0.0, 4.2, 8.9, 13.6, 19.5, 25.5, 31.3], "energy_meV_per_formula_unit": [0.0, 6.0, 16.5, 21.3, 15.7, 5.8, -0.4], "largest_force_left_eV_per_A": 0.06}}, "top": {"r²SCAN+rVV10": {"a_b_c_A": [5.227, 5.103, 5.145], "angles_deg": [89.7, 90.4, 90.3], "volume_per_cation_site_A3": 34.31, "by_element": {"Gd": {"coordination": 7.0, "bond_A": 2.325, "bader_charge_e": 2.21}, "Hf": {"coordination": 6.4, "bond_A": 2.121, "bader_charge_e": 2.72}, "Zr": {"coordination": 6.5, "bond_A": 2.146, "bader_charge_e": 2.69}, "O": {"coordination": 3.3, "bond_A": 2.149, "bader_charge_e": -1.36}}, "mean_anion_shifts_from_fluorite_A": {"tetragonal_along_a": 0.25, "polar_along_c": 0.151, "antipolar_along_c": 0.118}, "mean_stress_in_the_plane_GPa": 0.2}, "gap_eV": {"r²SCAN+rVV10": 4.25, "HSE06": 5.39}}}, "with the layers changing roles": {"motion": "The spacer layers turn polar as the polar ones turn into spacers. Halfway is the Pbcn structure, or the tetragonal one where the antipolar shift vanishes.", "no_band_to_a_reversed_state": "In r²SCAN+rVV10 the reversed state relaxed to a structure nearer to the tetragonal phase. It ended 0.28 Å rms from the pure tetragonal phase, with 1 atom over 0.7 Å from its sites, and 18% of the way to the antipolar phase."}, "across the cation planes": {"motion": "The threefold oxygens go on through a plane of cations, by the Pbcm structure. That moves charge the opposite way to the other two routes.", "barrier_meV_per_formula_unit": {"r²SCAN+rVV10": 167.3, "r²SCAN": 175.4, "PBEsol": 164.8, "LDA": 166.3, "HSE06": 192.1}, "polarisation_uC_per_cm2": {"r²SCAN+rVV10": 69.8, "r²SCAN": 70.2, "PBEsol": 69.9, "LDA": 71.5}, "steepest_slope_as_a_field_there_and_back_MV_per_cm": {"r²SCAN+rVV10": [21.3, 30.7], "r²SCAN": [22.5, 29.3], "PBEsol": [22.2, 27.5], "LDA": [23.1, 27.5]}, "reversed_state's_energy_meV_per_formula_unit": {"r²SCAN+rVV10": 26.0, "r²SCAN": 26.4, "PBEsol": 24.1, "LDA": 24.2}, "r²SCAN+rVV10": {"polarisation_normal_to_the_film_uC_per_cm2": 40.5, "anions'_mean_travel_against_the_cations_A": 0.773, "effective_charge_of_an_anion_over_that_travel_e": -2.01, "images": {"charge_switched_uC_per_cm2": [0.0, 7.7, 17.7, 31.3, 48.3, 66.9, 90.0, 110.3, 122.1, 131.8, 139.6], "energy_meV_per_formula_unit": [0.0, 9.7, 46.3, 105.8, 153.7, 167.1, 151.8, 119.0, 95.9, 37.2, 26.0], "largest_force_left_eV_per_A": 0.06}}, "top": {"r²SCAN+rVV10": {"a_b_c_A": [5.279, 5.061, 5.093], "angles_deg": [90.8, 90.3, 90.2], "volume_per_cation_site_A3": 34.01, "by_element": {"Gd": {"coordination": 6.6, "bond_A": 2.321, "bader_charge_e": 2.2}, "Hf": {"coordination": 6.0, "bond_A": 2.105, "bader_charge_e": 2.7}, "Zr": {"coordination": 6.3, "bond_A": 2.145, "bader_charge_e": 2.67}, "O": {"coordination": 3.1, "bond_A": 2.129, "bader_charge_e": -1.35}}, "mean_anion_shifts_from_fluorite_A": {"tetragonal_along_a": 0.344, "polar_along_c": 0.605, "antipolar_along_c": 0.603}, "mean_stress_in_the_plane_GPa": 1.3}, "gap_eV": {"r²SCAN+rVV10": 3.77, "HSE06": 4.86}}}}, "lowest_free_path_found": {"search": "PET-MAD relaxed 2 paths, towards 1 reversed state. The one that was kept, by its r²SCAN+rVV10 top, began as the route across the cation planes, taken by single rows of oxygen. It has 12 high summits in PET-MAD, of which r²SCAN+rVV10 refined 1.", "barrier_meV_per_formula_unit": {"r²SCAN+rVV10": 60.8, "r²SCAN": 61.1, "PBEsol": 56.7, "LDA": 56.5, "HSE06": 61.4}, "r²SCAN+rVV10": {"barrier_eV_per_cell": 1.95, "barrier_over_the_lowest_uniform_one": 0.36, "rows_of_oxygen_at_the_top": {"under a fifth of the way": 0, "on their way": 0, "over four fifths of the way": 8}}, "top": {"r²SCAN+rVV10": {"a_b_c_A": [5.247, 5.128, 5.115], "angles_deg": [89.8, 90.5, 89.8], "volume_per_cation_site_A3": 34.41, "by_element": {"Gd": {"coordination": 6.4, "bond_A": 2.294, "bader_charge_e": 2.19}, "Hf": {"coordination": 6.4, "bond_A": 2.123, "bader_charge_e": 2.72}, "Zr": {"coordination": 6.6, "bond_A": 2.148, "bader_charge_e": 2.69}, "O": {"coordination": 3.4, "bond_A": 2.149, "bader_charge_e": -1.36}}, "mean_anion_shifts_from_fluorite_A": {"tetragonal_along_a": 0.193, "polar_along_c": 1.005, "antipolar_along_c": 1.024}, "mean_stress_in_the_plane_GPa": 0.2}, "gap_eV": {"r²SCAN+rVV10": 3.75, "HSE06": 4.87}}}, "changes": {"from": "Hf0.5Zr0.5O2 with Gd on 12.5% of the cation sites and compensating vacancies on 3.12% of the O sites, stress-free", "the barrier to uniform reversal across the cation planes, in meV per formula unit": {"r²SCAN+rVV10": 3.6, "r²SCAN": 3.4, "PBEsol": 3.2, "HSE06": 2.9, "methods_agree_on_the_sign": "yes among these, but there is no value in LDA", "note": "The other case's record lists a doubt on this."}, "the barrier on the lowest free path found, in meV per formula unit": {"r²SCAN+rVV10": -2.3, "r²SCAN": -4.3, "PBEsol": -5.5, "LDA": -7.3, "HSE06": -8.7, "methods_agree_on_the_sign": "yes"}, "the polarisation that reverses across the cation planes, in μC/cm²": {"r²SCAN+rVV10": 0.1, "r²SCAN": 0.1, "PBEsol": 0.0, "methods_agree_on_the_sign": "too close to tell among these, but there is no value in LDA", "note": "The other case's record lists a doubt on this."}}, "r²SCAN+rVV10_structure_at_the_top_across_the_cation_planes": {"cell_A": [[10.557, -0.053, -0.088], [0.023, 10.121, -0.088], [0.023, -0.053, 10.186]], "fractional_positions": {"Gd": "0.0077 0.0068 0.9802; 0.2446 0.5046 0.2153; 0.5085 0.5112 0.4686; 0.4913 0.7475 0.7387", "Hf": "0.0178 0.0101 0.4854; 0.9820 0.2405 0.7317; 0.0165 0.5115 0.4947; 0.9888 0.7314 0.2315; 0.2530 0.2337 0.4697; 0.2453 0.7282 0.4807; 0.4868 0.2437 0.2220; 0.4907 0.2320 0.7327; 0.5126 0.5135 0.9785; 0.4910 0.7433 0.2126; 0.7336 0.0163 0.7016; 0.7635 0.2256 0.9710; 0.7773 0.2544 0.4734; 0.7653 0.7275 0.9741", "Zr": "0.9853 0.2402 0.2348; 0.0130 0.5093 0.9763; 0.9782 0.7426 0.7394; 0.2346 0.0088 0.2098; 0.2343 0.0107 0.7243; 0.2627 0.2393 0.9647; 0.2366 0.5082 0.7290; 0.2651 0.7485 0.9745; 0.5158 0.0130 0.9896; 0.5260 0.0311 0.4695; 0.7400 0.0056 0.2343; 0.7388 0.5131 0.2415; 0.7300 0.5083 0.7091; 0.7693 0.7438 0.4735", "O": "0.1343 0.1675 0.1069; 0.1260 0.1369 0.3529; 0.1235 0.1525 0.6022; 0.1251 0.1460 0.8452; 0.0499 0.4177 0.1957; 0.2047 0.4236 0.5127; 0.0557 0.4214 0.7150; 0.1874 0.4208 0.9707; 0.1207 0.6594 0.0969; 0.1216 0.6360 0.3562; 0.1187 0.6529 0.6075; 0.1250 0.6423 0.8499; 0.0592 0.9150 0.2128; 0.2186 0.9218 0.4936; 0.0550 0.9246 0.7046; 0.2065 0.9338 0.9890; 0.3776 0.1081 0.1031; 0.3762 0.1004 0.3502; 0.3793 0.1392 0.5941; 0.3821 0.0977 0.8536; 0.3508 0.3449 0.3304; 0.3202 0.3276 0.7684; 0.4233 0.3420 0.0424; 0.3832 0.6118 0.0952; 0.3810 0.6516 0.3524; 0.3623 0.6238 0.6010; 0.3758 0.5892 0.8544; 0.3161 0.8357 0.2026; 0.2948 0.8338 0.7665; 0.4588 0.8253 0.9808; 0.6268 0.1467 0.1054; 0.6257 0.1653 0.3550; 0.6292 0.1680 0.5945; 0.6228 0.1262 0.8488; 0.5660 0.4238 0.2498; 0.7084 0.4345 0.4840; 0.5482 0.4149 0.6952; 0.6676 0.3922 0.9609; 0.6281 0.6354 0.1008; 0.6311 0.6627 0.3465; 0.6329 0.6566 0.5960; 0.6327 0.6306 0.8554; 0.5555 0.9276 0.2576; 0.7019 0.9337 0.4694; 0.5416 0.9439 0.6563; 0.6946 0.9121 0.0117; 0.8685 0.1175 0.1114; 0.8806 0.0936 0.3574; 0.8792 0.1030 0.5986; 0.8602 0.1000 0.8414; 0.8094 0.3293 0.2651; 0.9622 0.3235 0.4719; 0.8076 0.3256 0.7036; 0.9332 0.3242 0.9534; 0.8714 0.6018 0.1018; 0.8833 0.5974 0.3566; 0.8780 0.6089 0.6022; 0.8696 0.5858 0.8455; 0.8146 0.8247 0.2433; 0.9534 0.8268 0.4737; 0.7932 0.8328 0.7293; 0.9417 0.8043 0.9459"}}, "run_times": ["tighter r²SCAN+rVV10 relaxations of the phases in our DFT code, 6 runs (94 atoms): 59 to 133 s each on 8 vCPUs (AMD EPYC, AMD EPYC 9755, Intel Xeon).", "one route's r²SCAN+rVV10 relaxations and elastic bands in our DFT code, with starts and steps from PET-MAD, 3 runs (94 atoms): 768 to 1,646 s each on 8 vCPUs (AMD EPYC 9755).", "a search for paths with PET-MAD, and its r²SCAN+rVV10 saddles in our DFT code, 2 runs (94 atoms): 892 to 1,287 s each on 16 vCPUs (AMD EPYC 9755).", "r²SCAN+rVV10 single points in our DFT code, with a search for lower electronic states and Bader charges (94 atoms): 1,164 s on 8 vCPUs (AMD EPYC).", "the phases, bands and saddle relaxed again in r²SCAN, in our DFT code, with steps from PET-MAD, 2 runs (94 atoms): 159 to 1,301 s each on 8 vCPUs (AMD EPYC, AMD EPYC 9755).", "tighter r²SCAN relaxations of the phases in our DFT code, 2 runs (94 atoms): 46 to 250 s each on 8 vCPUs (AMD EPYC, AMD EPYC 9755).", "r²SCAN single points in our DFT code, with a search for lower electronic states (94 atoms): 402 s on 8 vCPUs (AMD EPYC).", "the phases, bands and saddle relaxed again in PBEsol, in our DFT code, with steps from PET-MAD, 2 runs (94 atoms): 80 to 912 s each on 8 vCPUs (AMD EPYC, AMD EPYC 9755).", "tighter PBEsol relaxations of the phases in our DFT code, 2 runs (94 atoms): 39 to 227 s each on 8 vCPUs (AMD EPYC, AMD EPYC 9755).", "PBEsol single points in our DFT code, with a search for lower electronic states (94 atoms): 271 s on 8 vCPUs (AMD EPYC).", "the phases, bands and saddle relaxed again in LDA, in our DFT code, with steps from PET-MAD, 2 runs (94 atoms): 86 to 710 s each on 8 vCPUs (AMD EPYC, AMD EPYC 9755).", "tighter LDA relaxations of the phases in our DFT code, 2 runs (94 atoms): 34 to 141 s each on 8 vCPUs (AMD EPYC, AMD EPYC 9755).", "LDA single points in our DFT code, with a search for lower electronic states (94 atoms): 252 s on 8 vCPUs (AMD EPYC).", "HSE06 single points in our DFT code, with a search for lower electronic states, 2 runs (94 atoms): 61 to 70 s each on one H100.", "r²SCAN+rVV10 single points in our DFT code, with a search for lower electronic states and Berry phases (94 atoms): 1,187 s on 8 vCPUs (AMD EPYC 9755).", "r²SCAN single points in our DFT code, with a search for lower electronic states and Berry phases (94 atoms): 725 s on 8 vCPUs (AMD EPYC 9755).", "PBEsol single points in our DFT code, with a search for lower electronic states and Berry phases (94 atoms): 433 s on 8 vCPUs (AMD EPYC 9755).", "LDA single points in our DFT code, with a search for lower electronic states and Berry phases (94 atoms): 367 s on 8 vCPUs (AMD EPYC 9755)."]}